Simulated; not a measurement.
{"formula": "Sr2GeAsP", "space_group": "P2_1/m", "property": "orbital make-up of the electronic states", "method": {"name": "r²SCAN+rVV10, with Löwdin's projections of the states", "program": "our DFT code", "known_error": "In our tests on 61 crystals, our DFT code and VASP agreed within 0.05 eV on a centre and 1 point on a share nine times in ten, but another choice of orbitals often changes a share by 10 to 60% of itself, and typically moves a centre by 0.1 eV, or by 0.3 for an early metal's d and 0.7 for a metal's p."}, "notes": ["Our DFT code projects the states on free atoms' orbitals, made orthogonal by Löwdin's method, and our own script averages over energy, so counts and shares are approximate.", "A shell's centre is the mean energy of the middle 80% of its filled states, over all its element's atoms, and its marks are the means around their 10% and 90% points. Its count includes its share of the bonds, so a formally empty shell has one too.", "Energies are from the Fermi level, and states are counted down to −17 eV. A shell may have gaps between its marks, so its centre is a mean and needn't be a level. Weight in a distant band can pull a mark far out, and the centre too.", "Densities of states are of both spins, and are converged to about 5%, except beside narrow peaks and in dips. Those at the Fermi level are averaged over about 0.1 eV, so beside a steep edge they take in its tail.", "The rest of the states lies in shells that aren't named, such as most elements' outer s, or in no orbital, as between the atoms. Most metals' empty p shells aren't projected on, so their neighbours' counts and shares take in part of that weight.", "The empty d shell of Sr is projected on for the shares, and not for the counts.", "The d shell of Sr is wide enough to take in part of the neighbours' states, so its weight at the Fermi level can be too high."], "structure": {"cell": {"a": 7.305, "b": 4.426, "c": 8.343, "beta": 90.64}, "sites": [["Sr", "2e", 0.2414, 0.25, -0.0003], ["Sr", "2e", 0.2407, 0.25, 0.4968], ["Ge", "2e", 0.5732, 0.25, 0.7631], ["As", "2e", 0.9043, 0.25, 0.7489], ["P", "2e", 0.5635, 0.25, 0.2612]], "relaxed_in": "r²SCAN+rVV10", "starting_structure": "a calculated one from the Alexandria database"}, "values": {"filled_shells": {"Ge 4s": {"electrons_per_atom": 1.5, "centre_eV": -8.96, "lower_mark_eV": -12.2, "upper_mark_eV": -3.0}, "Ge 4p": {"electrons_per_atom": 3.0, "centre_eV": null, "lower_mark_eV": null, "upper_mark_eV": -0.6}, "As 4s": {"electrons_per_atom": 1.7, "centre_eV": -10.51, "lower_mark_eV": -11.9, "upper_mark_eV": -6.9}, "As 4p": {"electrons_per_atom": 4.4, "centre_eV": -2.29, "lower_mark_eV": -4.5, "upper_mark_eV": -1.1}, "P 3p": {"electrons_per_atom": 4.1, "centre_eV": -2.94, "lower_mark_eV": -6.2, "upper_mark_eV": -1.2}}, "states_at_the_fermi_level_per_eV_per_atom": 0.28, "mean_states_per_eV_per_atom_in_ranges_from_the_fermi_level": {"−1.5 to 0 eV": 0.34, "−0.3 to 0 eV": 0.23, "0 to 0.3 eV": 0.25, "0 to 1.5 eV": 0.28}, "shares_at_the_fermi_level_percent": {"Sr 4d": 29, "Ge 4p": 27, "P 3p": 21, "As 4p": 12, "Ge 4s": 6, "the rest": 7}, "states_at_the_fermi_level_per_eV_per_atom_of_its_element": {"Sr 4d": 0.2, "Ge 4s": 0.077, "Ge 4p": 0.37, "As 4s": 0.003, "As 4p": 0.16, "P 3p": 0.29}}, "ground_state": {"method": "r²SCAN+rVV10", "program": "our DFT code", "energy_above_hull_meV_per_atom": 121, "magnetic_order": "none"}, "notes_on_the_results": {"notes": ["Part of Ge 4p lies far down, among the s bands, which pull its lower mark down to −10.2 eV, and can pull its centre too, which comes out at −3.80 eV, so neither is given as a value.", "Within 1.5 eV of the Fermi level the density of states, per eV and atom and averaged over about 0.1 eV, is highest (0.58) at the lower end of that range. Within 1.5 eV of the Fermi level it is lowest (0.18) at −0.35 eV."]}, "run_times": {"this_property": ["Our DFT code, r²SCAN+rVV10 single point with density of states, 2 runs (10 atoms, 200 k-points, 1,080-point k-mesh for the density of states): 39 to 63 s each on 16 vCPUs.", "Of these, the runs added for the analysis of the shells (methods run: r²SCAN+rVV10) used 17 vCPU-minutes.", "Of these, the runs added for the analysis of the Fermi level (methods run: r²SCAN+rVV10) used 10 vCPU-minutes.", "A calculation may also rest on runs that weren't added for it."]}}